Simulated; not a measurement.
{"formula": "Ba2Ca3Sb4", "space_group": "P2_1/c", "property": "electric field gradients and quadrupole couplings", "method": {"name": "r²SCAN+rVV10", "program": "dft", "known_error": "In our tests on 74 crystals, 83 quadrupole couplings of various elements lay typically 10% from the measured ones, and within 25% four times in five, though small ones can be far off."}, "notes": ["The gradients are for atoms at rest. Vzz is the tensor's principal value of largest size. A coupling is the size of eQVzz/h, for the isotope's tabulated quadrupole moment Q (Stone, IAEA, INDC(NDS)-0833, 2021). A site's number counts its element's sites in the structure's order.", "Spin–orbit coupling is left out, which can move the gradients at and beside Sb. In our tests it moved some heavy elements' by next to nothing, and Bi's in Bi₂Se₃ by over half.", "The remaining notes are on the crystal's structure and ground state.", "Without spin–orbit coupling, a narrow gap in r²SCAN+rVV10 of a compound of Sb, Te, Hg or Tl can be too wide as well as too narrow."], "caution": "Some of these results are doubtful; see the notes after them.", "values": {"sites": {"Ba": {"Vzz_1e21_V_per_m2": 3.8, "asymmetry": 0.54, "isotope": "137Ba", "quadrupole_coupling_size_MHz": 21.7, "highest_NQR_line_MHz": 11.4}, "Ca1": {"Vzz_1e21_V_per_m2": -2.15, "asymmetry": 0.64, "isotope": "43Ca", "quadrupole_coupling_size_MHz": 2.13, "highest_NQR_line_MHz": 0.436}, "Ca2": {"Vzz_1e21_V_per_m2": -1.59, "asymmetry": 0.56, "isotope": "43Ca", "quadrupole_coupling_size_MHz": 1.57, "highest_NQR_line_MHz": 0.325}, "Sb1": {"Vzz_1e21_V_per_m2": 8.29, "asymmetry": 0.98, "isotope": "121Sb", "quadrupole_coupling_size_MHz": 109, "highest_NQR_line_MHz": 28.9}, "Sb2": {"Vzz_1e21_V_per_m2": 44.1, "asymmetry": 0.04, "Vzz_axis": "towards a neighbouring Sb", "isotope": "121Sb", "quadrupole_coupling_size_MHz": 578, "highest_NQR_line_MHz": 173}}}, "structure": {"cell": {"a": 8.249, "b": 9.085, "c": 8.543, "beta": 108.26}, "sites": [["Ba", "4e", 0.3043, 0.1751, 0.4438], ["Ca", "2a", 0, 0, 0], ["Ca", "4e", 0.2321, 0.6434, 0.2156], ["Sb", "4e", 0.0118, 0.6487, 0.8397], ["Sb", "4e", 0.4176, 0.5378, 0.6259]], "relaxed_in": "r²SCAN+rVV10", "starting_structure": "a guess, made by putting other elements into another crystal's structure, and relaxing or resizing it with learned potentials"}, "ground_state": {"method": "r²SCAN+rVV10", "program": "dft", "energy_above_hull_meV_per_atom": 0, "magnetic_order": "none"}, "notes_on_the_results": {"notes": ["By Löwdin's projections, Sb1's p orbital along the axis of Vzz holds 1.33 electrons, and the two across it 1.39 each on average; Sb2's p orbital along the axis of Vzz holds 0.96 electrons, and the two across it 1.45 each on average. These counts move charge from anions to cations, so they compare only between sites with like neighbours, and to about 0.03 electron. In our tests such counts followed large changes of a gradient, but not always those of about 10%.", "Where the asymmetry is near 1, Vzz's sign and axis say little."]}, "run_times": {"this_property": ["r²SCAN+rVV10 single point with electric field gradients (18 atoms, 60 k-points): 18 s on 16 vCPUs (AMD EPYC).", "r²SCAN+rVV10 single point (18 atoms, 60 k-points): 29 s on 16 vCPUs (AMD EPYC).", "Together these used 13 vCPU-minutes."]}}